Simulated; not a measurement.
{"material": "amorphous SiO₂/largely crystalline HfO₂ with an oxide layer of 75% Dy and 25% La", "family": "dipole layers between amorphous silica and largely crystalline hafnia", "design": {"dopant": "La", "codopant": "Dy", "share": 75}, "added_cations_1e14_per_cm2": {"Dy": 5.44, "La": 1.81}, "method": "Learned potentials made this structure. NEP89 quenched the two films, and PET-MAD relaxed them, and then, with every mass set to 25 u, melted the middle of the stack at 5000 K, held it at 3200 K for 4.5 ps, cooled it to 1400 K in 9 ps and then to 100 K, and relaxed it. r²SCAN in our DFT code at 500 eV (PAW, Γ point, dipole correction) then relaxed it for up to 12 steps, towards 0.12 eV/Å. Atoms tagged 0 stayed where the potentials put them, and those tagged 2 moved as one body. The undoped stacks' and crystalline oxides' values were calculated beforehand in our DFT code, with the same PAW files. A threshold shift is the vacuum step of a blank, which is the same stack with a layer of HfO₂, less this stack's. The learned potential is poor for open 4f shells, so it melted Y in place of Dy, and only the DFT relaxation tells the two apart. There Dy is trivalent, with its 4f electrons held in the core, so their levels are left out of the gap.", "check_against_measurements": "This method missed its check: for six elements, differences between mean shifts were 0.32 V off, where 0.25 was allowed and predicting no change gives 0.44. That supports a large change's direction, and not its size. The other quantities are unchecked. Measured with Dy alone, in other stacks: about −0.25 V from a 1 nm cap, of which an unknown share reached the interface (Van Elshocht et al., Journal of Vacuum Science and Technology B 27, 209, 2009).", "limits": "There is no silicon channel, gate metal or fixed charge, and the layer was put at the interface by hand. The potentials have no explicit long-range electrostatics. PET-MAD's energies favour large dipoles more than r²SCAN's do, so it probably exaggerates differences between layers. The slab's free faces can set its gap. The melt's height is fixed by an assumed volume for each oxide, which the added thickness mostly repeats.", "note": "This is one small glass. Its step scatters from glass to glass by 0.6 to 1.2 V, depending on the layer, so only the mean of many is a prediction. A state's shares are as our DFT code divides it among the atoms, and another division would give other shares.", "caution": "Some of these results are doubtful; see the notes after them.", "zero_of_the_shifts": "The blank only adds HfO₂ to HfO₂, which should shift nothing, yet its vacuum step lies 0.26 ± 0.05 V from that of the stack with no layer, for an unknown cause. So the zero of these shifts is unsure by about that much, and those from the blank were mostly more negative than the measured ones.", "threshold_shift_of_all_cells_V": {"mean": -0.403, "standard_error": 0.076, "cells": 128, "mean_from_the_stack_with_no_layer": -0.138}, "r2SCAN": {"vacuum_step_hafnia_less_silica_eV": -2.082, "slab_gap_eV": 3.675, "highest_filled_state_shares": {"O": 0.95, "Si": 0.04, "Hf": 0.0, "Dy": 0.0, "La": 0.01}, "lowest_empty_state_shares": {"O": 0.39, "Si": 0.0, "Hf": 0.61, "Dy": 0.0, "La": 0.0}, "threshold_shift_V": 0.494, "largest_force_left_eV_per_angstrom": 0.091, "dopants": {"Dy": {"effective_coordination_number": 5.49, "oxygen_bond_angstrom": 2.295, "share_of_its_oxygens_on_Si": 0.61, "share_of_its_oxygens_on_Hf": 0.46}, "La": {"effective_coordination_number": 4.99, "oxygen_bond_angstrom": 2.425, "share_of_its_oxygens_on_Si": 0.9, "share_of_its_oxygens_on_Hf": 0.1}}, "Si_O_Si_bridges": 39, "oxygens_on_one_Si": 18, "O_O_bonds": 0}, "structure_from_the_learned_potentials": {"cell_angstrom": [10.5, 10.5, 29.0], "elements": "O Si O O Si O O O O O O O Si Si O O Si Si O O Si O O O O O O Si Si O Si Si O Si Si Si O Si O O O Si Si O O O O O Si Si O O Si Si O O O O O O Si O O O O Si O O O O Si O O O O Hf O O Hf O O O O O O O Hf O O O O O O Hf O O O O Hf O O O Hf Hf O O Hf Hf O O O O O O O O Hf O Hf O Hf Hf O Hf O Hf O Hf O Hf Hf O Hf O O Hf O Hf Hf O O Hf O Hf O O O Dy La Dy O Dy Dy O O O Dy O Dy O O O La O", "tags": "11101010001001110000010010011111101100010101111100010010000101001011001012222211221111222121212211221211112221111112122212222121211121212221121111111111111111111111", "positions_angstrom": [[2.506, 5.489, 10.311], [2.547, 8.632, 13.722], [8.066, 3.089, 11.312], [10.174, 3.996, 5.211], [4.702, 2.376, 11.201], [6.128, 1.006, 5.688], [5.65, 1.585, 10.167], [4.032, 7.667, 8.312], [0.287, 7.834, 7.526], [8.171, 8.088, 7.876], [3.606, 1.405, 11.85], [9.475, 1.37, 5.602], [5.433, 10.312, 6.583], [2.992, 4.215, 9.475], [9.888, 8.462, 9.833], [6.744, 1.646, 14.27], [9.619, 8.668, 8.276], [2.504, 10.096, 6.844], [2.319, 4.42, 5.589], [2.261, 8.677, 6.042], [0.765, 8.012, 5.982], [6.913, 6.877, 9.968], [1.303, 0.606, 6.472], [10.314, 9.224, 5.371], [6.505, 5.425, 12.224], [5.412, 8.695, 6.265], [7.575, 3.194, 5.512], [3.735, 9.793, 16.216], [5.066, 9.196, 11.917], [4.277, 3.748, 10.41], [7.148, 6.79, 11.59], [8.683, 1.686, 10.925], [10.238, 4.304, 9.849], [4.936, 7.294, 7.008], [0.706, 3.603, 13.672], [0.651, 3.154, 10.593], [6.409, 2.52, 7.815], [6.594, 1.3, 8.876], [6.242, 6.45, 7.455], [1.928, 2.969, 9.63], [8.523, 5.543, 8.434], [7.402, 0.362, 13.468], [10.264, 0.127, 6.256], [8.048, 1.072, 9.564], [5.813, 7.762, 12.112], [2.49, 7.065, 13.345], [8.649, 7.004, 12.038], [3.841, 9.389, 13.014], [9.132, 2.937, 5.919], [0.816, 5.0, 5.843], [6.099, 10.469, 8.066], [2.31, 8.135, 10.456], [6.217, 2.586, 6.19], [9.75, 4.507, 8.308], [1.055, 3.724, 12.065], [9.269, 3.171, 7.523], [0.504, 5.069, 7.441], [4.152, 6.164, 6.131], [0.719, 6.55, 5.278], [4.571, 9.342, 10.387], [3.755, 4.588, 6.362], [1.208, 9.483, 13.521], [2.544, 9.824, 8.436], [3.454, 4.271, 7.926], [8.358, 10.188, 14.559], [7.463, 6.754, 8.448], [5.295, 3.034, 12.61], [8.526, 0.71, 12.283], [3.888, 0.28, 6.442], [4.923, 3.544, 5.863], [3.335, 8.729, 9.402], [9.679, 10.195, 7.718], [1.414, 7.354, 19.559], [2.7, 2.334, 21.769], [10.474, 2.325, 21.964], [4.104, 7.575, 22.259], [2.732, 0.576, 23.72], [7.984, 0.577, 23.721], [1.797, 2.287, 16.566], [5.178, 10.309, 15.68], [10.468, 5.822, 21.968], [7.978, 4.076, 23.735], [6.189, 5.525, 18.041], [10.313, 1.778, 10.764], [3.95, 7.66, 20.027], [9.11, 4.037, 20.109], [9.351, 4.072, 22.26], [2.728, 4.074, 23.73], [0.293, 0.57, 23.779], [9.008, 9.191, 17.975], [2.691, 5.819, 21.772], [2.935, 0.676, 15.848], [7.941, 5.82, 21.774], [10.369, 7.651, 18.315], [7.951, 2.336, 21.774], [10.474, 9.32, 21.96], [6.656, 4.034, 19.913], [3.701, 9.168, 17.744], [1.442, 2.324, 23.352], [7.981, 7.573, 23.725], [3.949, 4.068, 20.109], [5.539, 7.58, 23.789], [7.779, 9.133, 19.631], [10.045, 0.497, 18.023], [6.122, 1.873, 18.793], [1.423, 4.279, 19.66], [4.104, 4.076, 22.259], [6.693, 2.328, 23.356], [5.22, 9.324, 21.968], [0.744, 5.111, 14.257], [6.32, 9.508, 18.353], [1.766, 2.522, 14.364], [9.162, 7.573, 20.105], [0.573, 6.95, 16.568], [5.688, 7.34, 16.311], [0.289, 7.573, 23.784], [5.982, 5.402, 15.938], [5.544, 0.576, 23.782], [9.356, 7.571, 22.256], [5.537, 4.076, 23.788], [2.659, 9.265, 19.589], [4.11, 0.578, 22.256], [2.729, 7.573, 23.727], [6.688, 5.825, 23.36], [5.225, 2.329, 21.967], [7.933, 2.442, 19.676], [5.217, 5.828, 21.973], [5.283, 7.642, 18.205], [2.698, 9.323, 21.771], [7.829, 5.694, 19.594], [2.644, 5.783, 19.612], [0.188, 0.966, 16.18], [1.44, 9.32, 23.352], [3.562, 6.027, 17.805], [7.95, 9.323, 21.772], [2.416, 2.56, 19.699], [0.286, 4.072, 23.786], [9.361, 0.572, 22.254], [6.691, 9.325, 23.354], [3.333, 0.588, 20.075], [8.53, 1.86, 17.766], [1.437, 5.82, 23.356], [1.243, 4.164, 16.584], [5.227, 3.652, 18.476], [3.38, 2.713, 17.914], [0.961, 9.582, 18.566], [0.994, 1.816, 18.486], [4.322, 1.275, 13.861], [0.464, 7.054, 11.151], [2.463, 6.071, 15.709], [4.363, 5.25, 14.728], [10.341, 0.585, 14.062], [9.814, 5.166, 16.083], [6.086, 10.312, 12.617], [9.733, 2.922, 13.902], [7.744, 5.044, 15.107], [6.619, 1.114, 16.758], [6.672, 7.405, 19.72], [7.456, 3.684, 13.239], [8.924, 0.538, 20.03], [9.053, 6.018, 18.003], [3.012, 8.579, 15.337], [4.159, 5.519, 12.312], [5.774, 3.341, 16.534]]}, "structure_after_r2SCAN": {"cell_angstrom": [10.5, 10.5, 29.0], "elements": "O Si O O Si O O O O O O O Si Si O O Si Si O O Si O O O O O O Si Si O Si Si O Si Si Si O Si O O O Si Si O O O O O Si Si O O Si Si O O O O O O Si O O O O Si O O O O Si O O O O Hf O O Hf O O O O O O O Hf O O O O O O Hf O O O O Hf O O O Hf Hf O O Hf Hf O O O O O O O O Hf O Hf O Hf Hf O Hf O Hf O Hf O Hf Hf O Hf O O Hf O Hf Hf O O Hf O Hf O O O Dy La Dy O Dy Dy O O O Dy O Dy O O O La O", "tags": "11101010001001110000010010011111101100010101111100010010000101001011001012222211221111222121212211221211112221111112122212222121211121212221121111111111111111111111", "positions_angstrom": [[2.384, 5.379, 10.234], [2.397, 8.501, 13.411], [8.098, 3.077, 11.109], [10.174, 3.996, 5.211], [4.616, 2.29, 11.118], [6.128, 1.006, 5.688], [5.677, 1.554, 10.173], [4.032, 7.667, 8.312], [0.287, 7.834, 7.526], [8.171, 8.088, 7.876], [3.508, 1.313, 11.719], [9.475, 1.37, 5.602], [5.433, 10.312, 6.583], [2.895, 4.122, 9.399], [9.869, 8.483, 9.84], [6.644, 1.507, 14.139], [9.619, 8.668, 8.276], [2.504, 10.096, 6.844], [2.319, 4.42, 5.589], [2.261, 8.677, 6.042], [0.765, 8.012, 5.982], [6.89, 6.881, 9.948], [1.303, 0.606, 6.472], [10.314, 9.224, 5.371], [6.452, 5.323, 12.087], [5.412, 8.695, 6.265], [7.575, 3.194, 5.512], [3.53, 9.595, 15.89], [4.992, 9.105, 11.814], [4.171, 3.641, 10.322], [7.095, 6.728, 11.561], [8.673, 1.644, 10.8], [10.229, 4.229, 9.83], [4.936, 7.294, 7.008], [0.716, 3.446, 13.457], [0.641, 3.016, 10.456], [6.409, 2.52, 7.815], [6.594, 1.3, 8.876], [6.242, 6.45, 7.455], [1.862, 2.848, 9.427], [8.523, 5.543, 8.434], [7.272, 0.245, 13.308], [10.264, 0.127, 6.256], [8.06, 0.999, 9.465], [5.728, 7.669, 12.059], [2.336, 6.929, 13.066], [8.582, 6.957, 12.038], [3.716, 9.288, 12.834], [9.132, 2.937, 5.919], [0.816, 5.0, 5.843], [6.099, 10.469, 8.066], [2.35, 8.061, 10.447], [6.217, 2.586, 6.19], [9.75, 4.507, 8.308], [1.159, 3.522, 11.896], [9.269, 3.171, 7.523], [0.504, 5.069, 7.441], [4.152, 6.164, 6.131], [0.719, 6.55, 5.278], [4.575, 9.324, 10.285], [3.755, 4.588, 6.362], [1.027, 9.272, 13.124], [2.544, 9.824, 8.436], [3.454, 4.271, 7.926], [8.24, 9.999, 14.335], [7.463, 6.754, 8.448], [5.206, 2.946, 12.512], [8.394, 0.701, 12.155], [3.888, 0.28, 6.442], [4.923, 3.544, 5.863], [3.315, 8.71, 9.371], [9.679, 10.195, 7.718], [1.187, 7.107, 19.148], [2.463, 2.083, 21.346], [10.237, 2.075, 21.541], [3.867, 7.325, 21.836], [2.495, 0.326, 23.297], [7.747, 0.327, 23.298], [1.581, 2.107, 16.247], [4.963, 10.105, 15.335], [10.231, 5.572, 21.545], [7.741, 3.826, 23.312], [5.947, 5.303, 17.659], [10.303, 1.647, 10.693], [3.722, 7.4, 19.631], [8.893, 3.804, 19.692], [9.114, 3.822, 21.837], [2.491, 3.824, 23.307], [0.056, 0.32, 23.356], [8.782, 8.972, 17.554], [2.454, 5.569, 21.349], [2.726, 0.473, 15.581], [7.704, 5.569, 21.351], [10.143, 7.443, 17.915], [7.714, 2.085, 21.351], [10.238, 9.07, 21.537], [6.447, 3.802, 19.495], [3.511, 8.937, 17.398], [1.205, 2.074, 22.929], [7.744, 7.323, 23.302], [3.734, 3.834, 19.7], [5.302, 7.329, 23.366], [7.567, 8.915, 19.21], [9.839, 0.261, 17.596], [5.911, 1.644, 18.402], [1.204, 4.026, 19.284], [3.867, 3.826, 21.836], [6.456, 2.078, 22.933], [4.984, 9.074, 21.544], [0.668, 4.985, 13.955], [6.111, 9.306, 17.949], [1.845, 2.436, 14.147], [8.938, 7.347, 19.695], [0.348, 6.785, 16.177], [5.479, 7.144, 15.932], [0.052, 7.323, 23.361], [5.769, 5.204, 15.574], [5.307, 0.326, 23.359], [9.119, 7.321, 21.833], [5.3, 3.826, 23.365], [2.427, 9.012, 19.188], [3.873, 0.328, 21.832], [2.492, 7.322, 23.304], [6.451, 5.575, 22.936], [4.988, 2.078, 21.544], [7.724, 2.213, 19.264], [4.98, 5.577, 21.55], [5.059, 7.407, 17.821], [2.461, 9.073, 21.348], [7.604, 5.466, 19.174], [2.406, 5.534, 19.196], [0.023, 0.755, 15.795], [1.204, 9.07, 22.929], [3.34, 5.817, 17.404], [7.713, 9.073, 21.349], [2.19, 2.312, 19.311], [0.05, 3.821, 23.363], [9.124, 0.322, 21.831], [6.454, 9.074, 22.931], [3.121, 0.334, 19.674], [8.335, 1.63, 17.372], [1.2, 5.57, 22.933], [0.983, 3.964, 16.282], [5.009, 3.412, 18.07], [3.158, 2.489, 17.539], [0.739, 9.347, 18.177], [0.756, 1.561, 18.149], [4.128, 1.285, 13.759], [0.419, 7.005, 11.099], [2.266, 5.947, 15.343], [4.144, 5.1, 14.392], [10.183, 0.373, 13.699], [9.631, 4.994, 15.696], [5.988, 10.227, 12.46], [9.752, 2.756, 13.692], [7.558, 4.841, 14.821], [6.443, 0.827, 16.427], [6.459, 7.186, 19.305], [7.342, 3.515, 13.023], [8.701, 0.294, 19.624], [8.836, 5.8, 17.604], [2.761, 8.404, 15.042], [4.076, 5.499, 12.055], [5.497, 3.118, 16.122]]}, "notes_on_the_results": {"known_limit": "Where our DFT code holds a lanthanide's 4f shell in the core, it uses pslibrary's PAW files with an added f projector. That projector was set by agreement with VASP, so a repeat in VASP isn't wholly independent. "}, "run_times": ["melt and quench of 2 cells with the learned potential PET-MAD, 64 runs (164 atoms): 2,496 to 7,906 s each on 4 vCPUs (AMD EPYC, Intel Xeon).", "r²SCAN relaxation in our DFT code, 128 runs (164 atoms): 144 to 1,318 s each on 16 vCPUs (AMD EPYC, Intel Xeon).", "HSE06 single point in our DFT code, 4 runs (164 atoms): 440 to 667 s each on 16 vCPUs (AMD EPYC)."]}